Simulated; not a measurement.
{"formula": "Hg4BeSe5", "space_group": "I-4", "property": "point defect", "of": {"defect": "interstitial H"}, "method": {"name": "DD-RSH-CAM supercell at one k-point, with the atoms held where r²SCAN+rVV10 left them after a search in PBEsol, and corrected for its size", "program": "VASP 6.6.1, with our DFT code for the band gap and the permittivities, and pydefect 0.10.1 for the correction", "known_error": "Hydrogen's levels were 0.13 eV from measured ones on average in eight semiconductors."}, "notes": ["Those differ slightly, which adds to the error of any difference between the runs, and can by itself fail a check.", "Charges from +1 to −1 were calculated, in a supercell of 50 atoms whose images lie 11.1 Å apart. There, at one mean-value k-point, away from Γ, VASP relaxed twelve defect structures with PBEsol, and then, with r²SCAN+rVV10, the best at each charge that the defect held. A relaxation stops, often at its first step in the second functional, once it is predicted to gain under 4 meV more in the first or 8 meV in the second, and that gain is counted. One that runs out of steps may have up to 50 meV left. The size correction (after Kumagai and Oba) uses a static permittivity of 18.8 to 20.0 by axis, from our DFT code's perturbation theory with r²SCAN. That functional gives this crystal a direct gap of only 0.16 eV, so the permittivity is a rough one, from a coarse k-mesh that avoids the points of high symmetry.", "A shallow level's depth isn't the hybrid's own, since the model takes its mass and permittivity from the study in r²SCAN.", "The remaining notes are on the crystal's structure and ground state.", "With spin–orbit coupling a gap in r²SCAN+rVV10 is usually too narrow, so it needn't be nearer the real one than the gap without."], "caution": "Some of these results are doubtful; see the notes after them.", "values": {"host_band_gap_eV": 0.77, "stable_charges": [1, 0], "transition_levels": [{"charges": "+1/0", "above_valence_band_eV": 0.77, "below_conduction_band_eV": 0.0, "kind": "shallow donor"}]}, "structure": {"cell": {"a": 9.336, "c": 5.957}, "sites": [["Hg", "8g", 0.1011, 0.2874, 0.4983], ["Be", "2a", 0, 0, 0], ["Se", "2c", 0, 0.5, 0.25], ["Se", "8g", 0.0843, 0.8201, 0.789]], "relaxed_in": "r²SCAN+rVV10", "starting_structure": "a calculated one, made by putting other elements into a structure from the Materials Project or the Crystallography Open Database and relaxing it with the learned potential PET-OMat"}, "ground_state": {"method": "r²SCAN+rVV10", "program": "our DFT code", "energy_above_hull_meV_per_atom": 35, "magnetic_order": "none"}, "notes_on_the_results": {"notes": ["VASP then ran DD-RSH-CAM on two of the defect's structures and on the perfect cell, with the atoms held. Those are the states that were stable in r²SCAN or might become so, and the hybrid hasn't tested any other charge. The valence-band top is the perfect cell's highest level, moved by r²SCAN's step from its k-point to the true top, and the gap of 0.8 eV is DD-RSH-CAM's by our DFT code. Spin–orbit coupling is left out, and may narrow that gap by up to a few tenths of an eV. DD-RSH-CAM's share of exact exchange falls from 100% at short range to 8% at long range, which is the inverse of the crystal's electronic permittivity, and is half way between at 0.4 Å.", "As the Fermi level rises through the gap, the defect's charge goes from +1 to 0. (+1/0) is shallow: no deeper state of its electron was found, and a hydrogen-like model with a calculated band mass of 0.061 free-electron masses binds it by under 0.01 eV. No negative state was found to be stable in the gap.", "Counting from the valence-band top, the study from r²SCAN+rVV10's energies, in HSE06's gap of 0.6 eV, has (+1/0) shallow, under 0.01 eV from the conduction-band bottom by a hydrogen-like model.", "At a charge of +1, it has 1 Se at 1.50 Å.", "In DD-RSH-CAM some of the charge is in a band at a charge of 0, so that state is left out.", "These further numbers aren't settled. A state at a charge of 0 isn't counted, since some of the charge is in a band. If it is counted, then by DD-RSH-CAM's own states, at +1 and 0, (+1/0) lies 0.98 eV inside the conduction band. The energy of so spread an electron depends on the cell. At its one k-point, the perfect crystal's lowest empty level lies 1.26 eV above the conduction-band bottom, and the electron gains up to 0.15 eV by exchange with itself.", "Only its likeliest places were calculated, so a lower one may have been missed. With so narrow a gap in r²SCAN the bands are far from parabolic, so the band mass is rough, and so is a shallow level's depth. Only the nearest neighbours are listed, so longer bonds may be left out.", "The remaining notes are on the crystal's structure and ground state.", "In r²SCAN+rVV10, a gap as narrow as this crystal's is often half the real one, or less."]}, "run_times": {"this_property": ["Our DFT code, r²SCAN DFPT permittivity and Born charges with their ground state (10 atoms, 160 k-points, 10×10×10 k-mesh for the density and further k-points of its own for the field's response): 3.4 min on 16 vCPUs (AMD EPYC).", "Our DFT code, RPA@r²SCAN dielectric matrix at one q-point with its ground state (10 atoms, 3 k-points, 1,083 empty bands, 150 eV screening cutoff): 26 s on 16 vCPUs (AMD EPYC).", "Our DFT code, DD-RSH-CAM single point (10 atoms, 81 k-points): 2.1 min on 16 vCPUs (Intel Xeon).", "Our DFT code, DD-RSH-CAM's screened stand-in single point with band energies (10 atoms, 81 k-points, bands at 3 k-points): 2.6 min on 16 vCPUs (Intel Xeon).", "Our DFT code, r²SCAN single point, 2 runs (10 atoms): 8 s (32 k-points) and 15 s (160 k-points) on 4 vCPUs (AMD EPYC).", "Our DFT code, r²SCAN single point with band energies (10 atoms, 96 k-points, bands at 91 k-points): 10 s on 16 vCPUs (AMD EPYC).", "Our DFT code, r²SCAN single point with band energies, 2 runs (10 atoms, 96 k-points, bands at 3 k-points): 10 s each on 4 vCPUs (AMD EPYC).", "Our DFT code, HSE06 single point (10 atoms, 81 k-points): 86 s on 16 vCPUs (Intel Xeon).", "Our DFT code, HSE06 single point with band energies (10 atoms, 81 k-points, bands at 3 k-points): 81 s on 16 vCPUs (AMD EPYC).", "Our DFT code, r²SCAN single point with band energies (10 atoms, 81 k-points, bands at 4 k-points): 15 s on 4 vCPUs (Intel Xeon 6975P-C).", "Our DFT code, r²SCAN DFPT permittivity and Born charges with their ground state (10 atoms, 45 k-points): 12 min on 4 vCPUs (Intel Xeon 6975P-C).", "Our DFT code, r²SCAN DFPT Γ-point phonons with their ground state (10 atoms, 45 k-points): 93 min on 4 vCPUs (AMD EPYC).", "pydefect, finite-size charge corrections, 13 runs: 1 to 2 s each on 4 vCPUs, summing to 25 s.", "Its runs, timed or not, include those on the perfect crystal, and the semilocal search for the defect's structures."]}}